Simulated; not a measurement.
{"series": "AlN with 16 La on cation sites, in a cell of 48 formula units, as a film", "what_changes": "the strain", "about": "These values are gathered from the members' own records, and the series may have further members that aren't given here. A pair of members is compared in the methods that have both. The methods disagree on it if two put it in opposite orders, each by more than any stated margin, and it's otherwise too close to tell if one is within that margin. Signs are counted likewise. A percentage is null where the mean size is within the margin. Agreement between methods doesn't show that they're right.", "quantities": [{"quantity": "the wurtzite phase's gap, in eV", "methods_and_checks": ["DFT, from structures that the learned potential PET-MAD proposed. Each semilocal functional has its own relaxations, and any other method is a single point on those of r²SCAN+rVV10. A film is a bulk cell, strained from its own composition's stress-free wurtzite phase. The gap counts a defect's level. The nearest checks against measurements follow. The HSE06 gap, against AlScN, AlBN, AlYN and ZnMgO films: 12% off on 13 values (mark 10%); the changes are 39% off; 7 of 8 go the right way. This missed our marks."], "members": [{"member": "-3%", "r²SCAN+rVV10": 2.29, "r²SCAN": 2.31, "PBEsol": 1.85, "LDA": 1.89, "HSE06": 3.05}, {"member": "-2%", "r²SCAN+rVV10": 2.24, "r²SCAN": 2.26, "PBEsol": 1.8, "LDA": 1.84, "HSE06": 3.0}, {"member": "-1%", "r²SCAN+rVV10": 2.19, "r²SCAN": 2.21, "PBEsol": 1.76, "LDA": 1.8, "HSE06": 2.95}, {"member": "0%", "r²SCAN+rVV10": 2.14, "r²SCAN": 2.17, "PBEsol": 1.72, "LDA": 1.75, "HSE06": 2.9}, {"member": "1%", "r²SCAN+rVV10": 2.1, "r²SCAN": 2.13, "PBEsol": 1.68, "LDA": 1.71, "HSE06": 2.86}, {"member": "2%", "r²SCAN+rVV10": 2.08, "r²SCAN": 2.11, "PBEsol": 1.66, "LDA": 1.69, "HSE06": 2.84}, {"member": "3%", "r²SCAN+rVV10": 2.07, "r²SCAN": 2.14, "PBEsol": 1.66, "LDA": 1.68, "HSE06": 2.83}], "agreement": {"margin": 0.03, "all methods": {"on_each_member's_sign": {"agree": 7, "disagree": 0}, "on_each_pair's_order": {"agree": 17, "disagree": 0, "too_close_to_tell": 4}}, "r²SCAN against r²SCAN+rVV10": {"on_each_member's_sign": {"agree": 7, "disagree": 0}, "on_each_pair's_order": {"agree": 17, "disagree": 0, "too_close_to_tell": 4}, "mean_difference": 0.0314, "mean_absolute_difference_as_percent_of_the_mean_size": 1.5, "mean_absolute_difference_in_changes_between_members_as_percent_of_their_mean_size": 16.8}, "PBEsol against r²SCAN+rVV10": {"on_each_member's_sign": {"agree": 7, "disagree": 0}, "on_each_pair's_order": {"agree": 18, "disagree": 0, "too_close_to_tell": 3}, "mean_difference": -0.426, "mean_absolute_difference_as_percent_of_the_mean_size": 19.7, "mean_absolute_difference_in_changes_between_members_as_percent_of_their_mean_size": 13.1}, "LDA against r²SCAN+rVV10": {"on_each_member's_sign": {"agree": 7, "disagree": 0}, "on_each_pair's_order": {"agree": 18, "disagree": 0, "too_close_to_tell": 3}, "mean_difference": -0.393, "mean_absolute_difference_as_percent_of_the_mean_size": 18.2, "mean_absolute_difference_in_changes_between_members_as_percent_of_their_mean_size": 4.7}, "HSE06 against r²SCAN+rVV10": {"on_each_member's_sign": {"agree": 7, "disagree": 0}, "on_each_pair's_order": {"agree": 18, "disagree": 0, "too_close_to_tell": 3}, "mean_difference": 0.76, "mean_absolute_difference_as_percent_of_the_mean_size": 35.2, "mean_absolute_difference_in_changes_between_members_as_percent_of_their_mean_size": 0.0}}}]}